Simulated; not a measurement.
{"title": "La dissolved in ZrB₂", "series": ["Guests in ZrB₂, on the Zr site", "La in conducting borides, oxides and phosphides, on a metal's site"], "method": "Plane-wave PAW DFT in our DFT code, in a neutral periodic cell of the ideal crystal, of fixed size, at 0 K, with no zero-point energy or spin–orbit coupling. The learned potential PET-OMat-S 1.0 proposed starting structures, and gives none of the values. r²SCAN relaxed them with quicker settings: a 2×2×2 k-mesh, a smearing of 0.2 eV, coarser grids, larger cores for a host's late metals, and plane waves that fade out around 390 eV. r²SCAN's energies are single points at those structures, on a 5×5×5 mesh (interpolated from a coarser one) with that cutoff at 390 eV and a search for lower electronic and magnetic states, and are extrapolated from a smearing of 0.1 eV to none. PBEsol, RPBE and optB86b-vdW gave single points on the coarse mesh, with spin only where r²SCAN has moments and with those structures stretched to each one's own lattice, and take r²SCAN's correction for the mesh.", "definitions": "A solution energy is that of putting one guest atom in the crystal, and is positive where that costs energy. The guest comes from double hexagonal close-packed La. A removed host atom goes to a reservoir at either of two limits. Each is where the host meets that pure element (hexagonal close-packed Zr; α-rhombohedral B) or, if that comes first, where the other element's vacancies cost nothing. Each method has its own limits, which are named as in r²SCAN. These are outer bounds, which ignore antisites, the host's other compounds and any that the guest would form. A relaxation volume is by how much the defect would swell the crystal at a fixed shape (which the bulk modulus also assumes), from the cell's pressure. The strain energy is roughly what that swelling would take off the solution energy, and hasn't been taken off. A route's highest saddle includes the making of any vacancy, and so is its activation energy in equilibrium, along its easiest direction. Routes and sites that aren't listed aren't compared, and may be lower.", "known_errors": "These solution energies haven't been checked against measurements. In compounds, activation energies were on average 51% off the measured ones, and 9 of 10 were too high. That misses our mark for the values. In tests, a final mesh 1.6 times as dense moved 9 solution energies by 0.03 eV on average (0.9% of their size, and 0.06 eV at most). Cells of twice the size moved 15 solution energies by 0.05 eV on average (1.4% of their size, and 0.19 eV at most). VASP in our DFT code's place moved 9 solution energies by 0.01 eV on average (0.3% of their size, and 0.03 eV at most).", "doubts": ["Some of these results are doubtful; see the notes after them."], "host": {"name": "ZrB₂", "structure": "AlB₂ type", "space_group": "P6/mmm (191)", "r²SCAN lattice constants, Å": [3.168, 3.168, 3.551], "r²SCAN bulk modulus, GPa": 243, "supercell": "192 sites, at least 12.67 Å from their images", "formation energy, eV per atom": {"r²SCAN": -1.07, "PBEsol": -1.08, "RPBE": -1.0, "optB86b-vdW": -1.05}, "r²SCAN mean Bader charges, e": {"Zr": 1.65, "B": -0.83}, "r²SCAN chemical potentials, in eV from the pure elements'": {"Zr-rich": {"Zr": 0.0, "B": -1.6}, "B-rich": {"Zr": -3.2, "B": 0.0}}}, "sites": {"on the Zr site": {"solution energy, eV": {"against pure Zr": {"r²SCAN": 4.29, "PBEsol": 4.26, "RPBE": 4.06, "optB86b-vdW": 4.09}, "Zr-rich": {"r²SCAN": 4.29, "PBEsol": 4.26, "RPBE": 4.06, "optB86b-vdW": 4.09}, "B-rich": {"r²SCAN": 1.09, "PBEsol": 1.01, "RPBE": 1.07, "optB86b-vdW": 0.93}}, "agreement": "r²SCAN, PBEsol, RPBE and optB86b-vdW put its value against pure Zr from 4.06 to 4.29 eV, a spread of 5% of r²SCAN's value.", "in r²SCAN": {"guest's nearest atoms' distances, Å": {"B": [2.63, 2.63, 2.63, 2.63, 2.63, 2.63, 2.63, 2.63, 2.63, 2.63, 2.63, 2.63], "Zr": [3.18, 3.18, 3.18, 3.18, 3.18, 3.18]}, "guest's Bader charge, e": 1.2, "guest's Bader volume, Å³": 16.1, "guest's moment, μB": 0.0, "relaxation volume, Å³": 11.7, "those distances in the perfect crystal, Å": {"B": [2.55, 2.55, 2.55, 2.55, 2.55, 2.55, 2.55, 2.55, 2.55, 2.55, 2.55, 2.55], "Zr": [3.17, 3.17, 3.17, 3.17, 3.17, 3.17]}, "guest's distance from the site, Å": 0.0, "largest move of a host atom, Å": 0.09, "strain energy of the fixed cell, eV": 0.05, "atoms around the guest (x y z from it, Å)": "B 1.62 -0.93 1.85; B 0.00 -1.87 1.86; B -1.62 -0.93 1.86; B -1.62 0.93 1.86; B -1.62 0.93 -1.86; B 1.62 -0.93 -1.86; B 0.00 1.87 1.86; B 1.62 0.93 1.86; B 0.00 -1.87 -1.86; B -1.62 -0.93 -1.86; B 1.62 0.93 -1.86; B 0.00 1.87 -1.86; Zr -1.59 -2.75 0.00; Zr 1.59 2.75 0.00; Zr -3.18 0.00 0.00; Zr 1.59 -2.75 0.00; Zr -1.59 2.75 0.00; Zr 3.18 0.00 0.00"}}}, "compared": {"Zr-rich": {"each route's highest saddle over the guest on its lowest site, eV": {"by Zr vacancies": {"r²SCAN": 11.0, "PBEsol": 11.64, "RPBE": 10.64, "optB86b-vdW": 11.15}}}, "B-rich": {"each route's highest saddle over the guest on its lowest site, eV": {"by Zr vacancies": {"r²SCAN": 7.8, "PBEsol": 8.4, "RPBE": 7.65, "optB86b-vdW": 7.99}}}}, "notes_on_the_results": {"doubts": ["The route by Zr vacancies has doubts, which its own record lists."]}, "run_times": ["r²SCAN relaxation of the perfect supercell, in our DFT code (192 atoms): 78 s on 16 vCPUs (AMD EPYC).", "r²SCAN single points at the full cutoff, on the fine mesh with a search for lower electronic states, and on the coarse mesh, in our DFT code (192 atoms): 706 s on 16 vCPUs (Intel Xeon).", "single points in PBEsol, RPBE, optB86b-vdW, in our DFT code (192 atoms): 275 s on 8 vCPUs (AMD EPYC).", "relaxations of a reference crystal or molecule in each functional, in our DFT code, 8 runs (2 to 36 atoms): 6 to 49 s each on 8 vCPUs (AMD EPYC).", "a search for single sites' forms with the learned potential PET-OMat-S 1.0, which only proposes structures (192 atoms): 105 s on 4 vCPUs (Intel Xeon).", "r²SCAN relaxations of one site, in our DFT code (192 atoms): 96 s on 8 vCPUs (AMD EPYC 9755).", "r²SCAN single points at the full cutoff, on the fine mesh with a search for lower electronic states, and on the coarse mesh, in our DFT code (192 atoms): 39 s on one H100.", "single points in PBEsol, RPBE, optB86b-vdW, in our DFT code (192 atoms): 14 s on one H100."]}